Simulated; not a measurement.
{"formula": "Tl2Ba2Ca3Cu4O12", "space_group": "I4/mmm", "property": "magnetic moments under pressure", "method": {"name": "r²SCAN, from cells of slightly less and more volume with the shape and atoms relaxed, at 0 K", "program": "dft", "known_error": "In our tests of r²SCAN on three strongly magnetic metals, the net moment's fall with pressure was within 12% of the measured one in two of them, but three times too small in YFe₂, and in 29 crystals whose d ln m/d ln V was 1 or more, another meta-GGA found no magnetic order in half, and typically differed by a factor of two in the rest."}, "notes": ["The values leave out spin–orbit coupling.", "The remaining notes are on the crystal's structure and ground state.", "r²SCAN binds monovalent Cu in oxides too weakly against divalent Cu and the metal, by about 0.1 eV for each Cu atom in our test against measurement. So it makes Cu₂O unstable against CuO and Cu, though the real one is stable.", "Without a U, r²SCAN can turn an insulating oxide or halide with moments into a metal.", "r²SCAN can give a metal moments that are too large, or that the real one lacks, and can choose the wrong order."], "caution": "The crystal's structure or ground state is in some doubt; see the notes after the results.", "values": {"log_moment_slope_with_log_volume": 0.95, "hydrostatic_bulk_modulus_GPa": 104}, "structure": {"cell": {"a": 3.84, "c": 42.665}, "sites": [["Tl", "4e", 0, 0, 0.2766], ["Ba", "4e", 0, 0, 0.1563], ["Ca", "2a", 0, 0, 0], ["Ca", "4e", 0, 0, 0.0745], ["Cu", "4e", 0, 0, 0.3904], ["Cu", "4e", 0, 0, 0.4629], ["O", "4e", 0, 0, 0.2285], ["O", "4e", 0, 0, 0.3236], ["O", "8g", 0, 0.5, 0.037], ["O", "8g", 0, 0.5, 0.1105]], "relaxed_in": "r²SCAN", "starting_structure": "a calculated one from the Materials Project"}, "ground_state": {"method": "r²SCAN", "program": "dft", "energy_above_hull_meV_per_atom": 5, "magnetic_order": "antiferromagnetic"}, "notes_on_the_results": {"notes": ["With 2% less and more volume (steps of 0.02 in ln V), and the shape and atoms relaxed, in the same magnetic order, the pressure changes by +2.17 and −1.97 GPa, which is a bulk modulus of 104 GPa. Each 1% of volume changes a by 0.25% and c by 0.50%.", "The integral of the spin density's size, which is 0.11 μB per atom, changes by −1.97% when squeezed and by +1.83% when stretched, so d ln m/d ln V is 0.95.", "The remaining notes are on the crystal's structure and ground state.", "Learned potentials relaxed some other structures of this formula and put them higher, and DFT didn't calculate them, so one may still be lower."]}, "run_times": {"this_property": ["r²SCAN relaxation in a fixed cell, 6 runs (46 atoms, 160 k-points, spin-polarised): from 2.2 min (2 steps) to 5.2 min (6 steps) on 16 vCPUs (Intel Xeon), summing to 24 min."]}}